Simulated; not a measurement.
{"formula": "Mg3Ti4(PO4)6", "space_group": "P-1", "property": "band gap", "method": {"name": "HSE06, without phonons or spin–orbit coupling", "program": "dft", "known_error": "In our tests on seven magnetic oxides of Ti or V, HSE06's gap was 0.9 to 2.2 eV wider than the measured one."}, "notes": ["The least direct gap is taken within one spin.", "Excitations within a partly filled d shell can absorb light far below this gap.", "Coordinates of k are in the reciprocal axes of the conventional cell.", "The remaining notes are on the crystal's structure and ground state.", "r²SCAN+U can choose the wrong magnetic order, or give one to a crystal that really has none.", "A U can give moments to a compound with one d electron that really has none, as it does the metal SrVO₃, and VO₂, whose ions really pair."], "caution": "The crystal's structure or ground state is in some doubt; see the notes after the results.", "values": {"band_gap_eV": 2.83, "gap_type": "indirect, but nearly direct", "valence_top_at": "zone-boundary point k = (−0.5, 0.5, 0.5)", "conduction_bottom_at": "zone-boundary point k = (0.5, 0, 0)", "least_direct_gap_eV": 2.84, "least_direct_gap_at": "zone-boundary point k = (0.5, 0, 0)", "sizes_of_the_largest_moments_within_atomic_spheres_μB": {"Ti": 0.69}}, "structure": {"cell": {"a": 6.426, "b": 7.995, "c": 9.346, "alpha": 104.78, "beta": 109.56, "gamma": 100.52}, "sites": [["Mg", "1a", 0, 0, 0], ["Mg", "2i", 0.2789, 0.8105, 0.2846], ["Ti", "2i", 0.0559, 0.723, 0.5258], ["Ti", "2i", 0.3984, 0.4609, 0.1261], ["P", "2i", 0.0807, 0.5854, 0.8328], ["P", "2i", 0.2325, 0.1453, 0.7746], ["P", "2i", 0.3887, 0.2211, 0.3692], ["O", "2i", 0.0199, 0.1873, 0.667], ["O", "2i", 0.0567, 0.5392, 0.6541], ["O", "2i", 0.0941, 0.7766, 0.9128], ["O", "2i", 0.1289, 0.5455, 0.1666], ["O", "2i", 0.2111, 0.9464, 0.7057], ["O", "2i", 0.2365, 0.1915, 0.9463], ["O", "2i", 0.2445, 0.2769, 0.4603], ["O", "2i", 0.2622, 0.0357, 0.2336], ["O", "2i", 0.3021, 0.5359, 0.9199], ["O", "2i", 0.3836, 0.7858, 0.507], ["O", "2i", 0.454, 0.359, 0.2909], ["O", "2i", 0.4562, 0.2572, 0.7735]], "relaxed_in": "r²SCAN+U (U = 1.4 eV on Ti)", "starting_structure": "a calculated one from the Materials Project"}, "ground_state": {"method": "r²SCAN+U", "program": "dft", "energy_above_hull_meV_per_atom": 3, "band_gap_eV": 1.74, "magnetic_order": "ferromagnetic", "kind_of_order_is_decided_in_this_method": false}, "notes_on_the_results": {"notes": ["Both edges belong to the majority spin.", "The remaining notes are on the crystal's structure and ground state.", "The magnetic order is undecided, since the lowest states are too close to rank with confidence."]}, "run_times": {"this_property": ["HSE06 single point with band energies (37 atoms, 24 k-points, bands at 6 k-points, spin-polarised): 2.4 min on 16 vCPUs (AMD EPYC)."]}}